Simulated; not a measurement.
{"material": "amorphous Si₅₃B₂₃Ge₁₅Zr₉ oxide", "family": "silicate glasses and oxynitrides", "design": {"base": "Si", "second": "Zr", "second_percent": 9, "third": "B", "third_percent": 23, "fourth": "Ge", "fourth_percent": 15, "nitrogen": 0}, "nominal_atomic_percent": {"B": 7.97, "Ge": 5.2, "O": 65.34, "Si": 18.37, "Zr": 3.12}, "method": "One cell of this glass, which learned potentials quenched from the melt and DFT then relaxed. One cell's values scatter about the glass's. Springs kept the hot anions from pairing. So fast a quench leaves more disorder than a real glass has, and the composition may really crystallise or unmix. VASP then calculated the cells in r²SCAN+rVV10 at one k-point, without spin. A cell counts as relaxed if no force is over 0.15 eV/Å. A learned potential proposes how the ions follow a strain or a field, and directions in which it slides are pinned. That can leave one cell's modulus a fifth too high. The moduli are Voigt's averages, an upper bound. Neighbours are counted within 1.32 times the cation's usual distance to its three nearest anions, and their means are over the cations. The mean bond length averages each kind of bond's median. The formation energy is from the elements' crystals and molecules, whose runs had their own cutoff and k-meshes, with no correction. The electrons' responses are plain r²SCAN's. The spectrum is of independent electrons on a finer mesh, with the empty bands raised by HSE06's shift. Tauc's line is fitted where α is 30,000 to 200,000 per cm, and no gap is given where it ends well below the cells' lowest transitions. The index is at 633 nm, from ε∞ in a finite field, with that spectrum's dispersion.", "check_against_measurements": {"summary": "Against measurements on dense films and bulk glasses of oxides and oxynitrides, this method's mean error, and its root-mean-square error in a change, were: density 1% low and 5% (45 cases); Young's modulus 18% low and 21% (29 cases); index 1% high and 3% (34 cases); dielectric constant κ 3% low and 37% (76 cases); Tauc gap 13% low and 23% (31 cases, and 1 with no value). Over amorphous materials of all sorts, they were 1% high and 2% for 50 bond lengths, and 1% high and 13% for 53 coordination numbers. No formation energy or thermal conductivity was compared.", "properties": {"density": {"bar": "met", "least_change_taken_as_resolved": "12%"}, "Young's modulus": {"bar": "missed, with an error in a change of 21% (23% among films), against a bar of 11% and 64% for predicting no change", "least_change_taken_as_resolved": "26%"}, "refractive index": {"bar": "missed, with an error in a change of 4.1% among films, against a bar of 3.5% and 19% for predicting no change", "least_change_taken_as_resolved": "7%"}, "dielectric constant κ": {"bar": "missed, with an error in a change of 37% (45% among films), against a bar of 15% and 90% for predicting no change", "least_change_taken_as_resolved": "57%"}, "Tauc gap": {"bar": "missed, with an error in a change of 23%, against a bar of 9% and 39% for predicting no change", "least_change_taken_as_resolved": "26%"}, "mean bond length": {"bar": "missed, with an error in a change of 2.7% among films, against a bar of 2% and 22% for predicting no change", "least_change_taken_as_resolved": "4%"}, "mean coordination number": {"bar": "missed, with an error in a change of 13% (15% among films), against a bar of 10% and 69% for predicting no change", "least_change_taken_as_resolved": "17%"}}}, "atoms_in_the_cell": {"B": 8, "Ge": 5, "O": 66, "Si": 19, "Zr": 3}, "density_g_per_cm3": 2.662, "youngs_modulus_gpa": 59.957, "mean_coordination": 3.914, "mean_bond_length_angstrom": 1.642, "formation_energy_ev_per_atom": -2.72, "bulk_modulus_gpa": 35.146, "shear_modulus_gpa": 24.66, "failures": [], "structure_from_the_learned_potential": {"cubic_cell_side_angstrom": 11.311, "positions_angstrom": {"B": [[6.205, 4.422, 4.971], [5.26, 3.553, 1.009], [6.211, 7.662, 10.018], [0.972, 7.435, 7.5], [6.128, 1.536, 4.969], [1.514, 0.065, 4.318], [3.151, 6.437, 1.979], [6.659, 1.239, 9.702]], "Ge": [[2.777, 5.546, 6.555], [7.44, 4.37, 2.546], [1.599, 8.705, 1.888], [3.312, 1.868, 4.055], [10.853, 9.271, 9.221]], "O": [[2.7, 5.172, 2.156], [2.481, 7.352, 1.235], [0.529, 2.503, 7.173], [4.37, 6.304, 6.866], [10.762, 2.033, 4.808], [10.766, 2.161, 2.186], [3.203, 10.715, 9.871], [5.781, 8.437, 7.049], [9.064, 4.906, 2.719], [7.239, 7.809, 10.891], [11.287, 5.745, 1.933], [8.142, 2.902, 1.617], [9.694, 4.263, 10.968], [3.016, 3.906, 6.99], [4.82, 3.688, 8.818], [3.502, 1.494, 8.163], [2.105, 10.099, 0.97], [6.542, 0.602, 4.074], [10.292, 4.348, 8.404], [9.182, 0.403, 3.508], [4.304, 6.877, 2.584], [7.056, 1.15, 8.419], [1.778, 1.132, 11.092], [6.98, 6.334, 3.138], [9.166, 6.458, 9.614], [2.26, 3.322, 9.49], [5.053, 5.003, 4.381], [0.494, 0.036, 3.401], [11.189, 2.267, 9.677], [4.843, 2.071, 4.871], [7.554, 9.653, 8.316], [7.541, 1.607, 10.671], [5.493, 8.793, 9.684], [4.027, 3.79, 0.446], [1.211, 0.309, 5.656], [7.772, 4.303, 9.065], [8.531, 8.601, 6.02], [4.985, 10.68, 7.945], [5.998, 4.61, 1.496], [2.32, 6.247, 4.99], [0.604, 10.359, 10.035], [5.684, 2.267, 1.134], [7.384, 0.31, 1.629], [3.407, 8.509, 5.728], [6.902, 1.941, 6.032], [5.947, 6.507, 9.383], [9.305, 2.068, 7.577], [9.635, 8.882, 10.386], [2.033, 2.659, 4.975], [3.045, 2.571, 2.484], [7.591, 9.618, 3.333], [0.915, 8.083, 6.271], [11.242, 8.43, 1.599], [5.654, 7.541, 4.75], [1.625, 6.232, 7.662], [8.362, 11.211, 6.416], [1.763, 8.608, 3.675], [6.534, 4.703, 6.24], [0.444, 7.897, 8.656], [10.113, 9.953, 7.812], [2.833, 0.17, 3.915], [9.212, 7.034, 0.935], [1.318, 3.509, 0.546], [9.745, 7.46, 3.484], [5.364, 0.912, 10.024], [7.005, 3.701, 4.118]], "Si": [[8.661, 9.783, 7.116], [0.791, 1.896, 5.712], [2.732, 3.744, 1.424], [5.421, 6.366, 3.594], [10.404, 7.085, 2.036], [7.212, 1.752, 0.939], [3.395, 3.102, 8.368], [2.031, 7.884, 5.087], [4.231, 0.316, 9.017], [9.222, 4.837, 9.544], [7.952, 1.31, 7.097], [7.691, 11.22, 3.166], [8.824, 7.541, 10.779], [10.62, 2.774, 8.209], [4.75, 7.718, 6.108], [1.27, 2.529, 10.485], [10.592, 1.166, 3.423], [1.91, 10.846, 10.844], [5.951, 9.445, 8.287]], "Zr": [[6.149, 4.959, 8.198], [8.03, 7.959, 4.201], [10.328, 3.999, 1.494]]}}, "structure_relaxed_by_dft": {"cubic_cell_side_angstrom": 11.299, "positions_angstrom": {"B": [[6.204, 4.421, 4.963], [5.257, 3.543, 0.997], [6.192, 7.66, 10.021], [0.969, 7.413, 7.513], [6.134, 1.547, 4.957], [1.525, 0.053, 4.32], [3.141, 6.438, 1.982], [6.661, 1.243, 9.685]], "Ge": [[2.769, 5.534, 6.538], [7.439, 4.376, 2.538], [1.589, 8.716, 1.896], [3.315, 1.866, 4.049], [10.844, 9.258, 9.223]], "O": [[2.712, 5.164, 2.153], [2.456, 7.352, 1.247], [0.537, 2.515, 7.17], [4.365, 6.291, 6.855], [10.752, 2.018, 4.81], [10.771, 2.156, 2.19], [3.206, 10.705, 9.86], [5.778, 8.419, 7.05], [9.072, 4.899, 2.729], [7.217, 7.802, 10.901], [11.291, 5.739, 1.927], [8.138, 2.894, 1.619], [9.665, 4.275, 10.958], [3.029, 3.892, 6.971], [4.822, 3.677, 8.814], [3.495, 1.49, 8.149], [2.104, 10.103, 0.971], [6.541, 0.611, 4.061], [10.281, 4.359, 8.395], [9.174, 0.391, 3.504], [4.295, 6.885, 2.586], [7.053, 1.155, 8.399], [1.784, 1.141, 11.074], [6.972, 6.309, 3.13], [9.129, 6.465, 9.598], [2.249, 3.328, 9.468], [5.041, 4.994, 4.377], [0.495, 0.02, 3.41], [11.169, 2.277, 9.675], [4.844, 2.081, 4.87], [7.552, 9.635, 8.314], [7.542, 1.612, 10.656], [5.479, 8.798, 9.68], [4.021, 3.774, 0.43], [1.226, 0.311, 5.661], [7.753, 4.302, 9.033], [8.522, 8.572, 6.031], [4.986, 10.673, 7.922], [5.996, 4.606, 1.475], [2.312, 6.245, 4.974], [0.606, 10.356, 10.024], [5.683, 2.256, 1.132], [7.388, 0.295, 1.621], [3.4, 8.5, 5.727], [6.911, 1.956, 6.019], [5.927, 6.505, 9.377], [9.308, 2.067, 7.566], [9.617, 8.882, 10.385], [2.03, 2.659, 4.96], [3.044, 2.566, 2.477], [7.58, 9.591, 3.348], [0.904, 8.068, 6.283], [11.223, 8.428, 1.593], [5.647, 7.524, 4.748], [1.631, 6.211, 7.667], [8.353, 11.196, 6.407], [1.741, 8.622, 3.687], [6.559, 4.744, 6.22], [0.444, 7.874, 8.675], [10.11, 9.94, 7.807], [2.844, 0.166, 3.91], [9.198, 7.019, 0.938], [1.315, 3.511, 0.546], [9.75, 7.448, 3.492], [5.362, 0.914, 10.003], [6.99, 3.687, 4.104]], "Si": [[8.657, 9.771, 7.113], [0.796, 1.898, 5.713], [2.733, 3.74, 1.417], [5.409, 6.357, 3.587], [10.395, 7.076, 2.035], [7.213, 1.741, 0.938], [3.392, 3.097, 8.355], [2.016, 7.883, 5.093], [4.228, 0.313, 9.0], [9.198, 4.843, 9.529], [7.954, 1.315, 7.084], [7.684, 11.196, 3.163], [8.802, 7.541, 10.777], [10.613, 2.784, 8.202], [4.745, 7.71, 6.105], [1.268, 2.536, 10.473], [10.584, 1.153, 3.423], [1.913, 10.842, 10.831], [5.947, 9.437, 8.28]], "Zr": [[6.126, 4.968, 8.176], [8.029, 7.928, 4.213], [10.327, 3.993, 1.49]]}}, "run_times": ["melt and quench on the learned potential PET-MAD-S 1.6 (with VASP's single points, to correct its pressure), 6 runs (98 to 101 atoms): 6,378 to 16,834 s each on 4 vCPUs (AMD EPYC, Intel Xeon).", "r²SCAN+rVV10 relaxation in VASP, 6 runs (98 to 101 atoms): 401 to 1,385 s each on 16 vCPUs (AMD EPYC, Intel Xeon).", "r²SCAN response to a field in VASP, 4 runs (98 atoms): 1,730 to 3,724 s each on 16 vCPUs (AMD EPYC).", "r²SCAN response to a field in VASP (again, by damped steps, as the Born charges had missed their sum rule) (98 atoms): 2,982 s on 16 vCPUs (AMD EPYC).", "r²SCAN+rVV10 force constants in VASP, 4 runs (98 atoms): 1,242 to 1,732 s each on 16 vCPUs (AMD EPYC).", "r²SCAN+rVV10 elastic constants in VASP, 6 runs (98 to 101 atoms): 1,840 to 3,839 s each on 16 vCPUs (AMD EPYC, Intel Xeon).", "HSE06 levels in VASP, 4 runs (98 atoms): 141 to 267 s each on 16 vCPUs (AMD EPYC, Intel Xeon).", "r²SCAN optical spectrum in VASP, 4 runs (98 atoms): 717 to 821 s each on 16 vCPUs (AMD EPYC)."]}